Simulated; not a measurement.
{"formula": "FrCOF3", "space_group": "P2_1/c", "property": "electric field gradients and quadrupole couplings", "method": {"name": "r²SCAN", "program": "dft", "known_error": "In our tests on 74 crystals, 83 quadrupole couplings of various elements lay typically 10% from the measured ones, and within 25% four times in five, though small ones can be far off."}, "notes": ["The gradients are for atoms at rest. Vzz is the tensor's principal value of largest size. A coupling is the size of eQVzz/h, for the isotope's tabulated quadrupole moment Q (Stone, IAEA, INDC(NDS)-0833, 2021). A site's number counts its element's sites in the structure's order.", "We haven't compared a gradient at Fr with measurement, so the known error doesn't cover it.", "The values leave out spin–orbit coupling.", "The remaining notes are on the crystal's structure and ground state.", "Nearly all the compounds of Fr from which the hull is built are copies of like elements' compounds, so a missing competing phase is likelier than usual.", "The gap of a halide in r²SCAN is typically 25 to 35% too narrow, by our tests."], "structure": {"cell": {"a": 6.024, "b": 7.942, "c": 9.726, "beta": 90.62}, "sites": [["Fr", "4e", 0.2279, 0.1556, 0.1849], ["C", "4e", 0.2405, 0.7095, 0.0578], ["O", "4e", 0.0727, 0.7078, 0.5785], ["F", "4e", 0.2663, 0.6427, 0.9248], ["F", "4e", 0.2749, 0.567, 0.1424], ["F", "4e", 0.4468, 0.7026, 0.5765]], "relaxed_in": "r²SCAN", "starting_structure": "a guess, made by putting other elements into another crystal's structure, with its cell estimated from like compounds, by learned potentials and a fit to DFT's volumes"}, "values": {"sites": {"Fr": {"Vzz_1e21_V_per_m2": -10.1, "asymmetry": 0.28}, "C": {"Vzz_1e21_V_per_m2": -2.9, "asymmetry": 0.05}, "O": {"Vzz_1e21_V_per_m2": 11.7, "asymmetry": 0.06, "Vzz_axis": "towards a neighbouring C", "isotope": "17O", "quadrupole_coupling_size_MHz": 7.26, "highest_NQR_line_MHz": 2.18}, "F1": {"Vzz_1e21_V_per_m2": 25.6, "asymmetry": 0.07}, "F2": {"Vzz_1e21_V_per_m2": 25.4, "asymmetry": 0.07}, "F3": {"Vzz_1e21_V_per_m2": 24.4, "asymmetry": 0.06}}}, "ground_state": {"method": "r²SCAN", "program": "dft", "energy_above_hull_meV_per_atom": 0, "magnetic_order": "none"}, "notes_on_the_results": {"notes": ["Among the atoms of O, Vzz lies along 2 different directions.", "By Löwdin's projections, O's p orbital along the axis of Vzz holds 1.47 electrons, and the two across it 1.73 each on average. These counts move charge from anions to cations, so they compare only between sites with like neighbours, and to about 0.03 electron. In our tests such counts followed large changes of a gradient, but not always those of about 10%."]}, "run_times": {"this_property": ["r²SCAN single point with electric field gradients (24 atoms, 90 k-points): 24 s on 16 vCPUs (Intel Xeon).", "r²SCAN single point (24 atoms, 90 k-points): 35 s on 16 vCPUs (Intel Xeon).", "Together these used 16 vCPU-minutes."]}}